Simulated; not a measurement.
{"formula": "InGa7As8", "space_group": "F-43m", "property": "point defect", "of": {"defect": "Mg on In's site"}, "method": {"name": "DD-RSH-CAM supercell at one k-point, with the atoms held where r²SCAN left them after a search in PBEsol, and corrected for its size", "program": "VASP 6.6.1, with our DFT code for the band gap and the permittivities, and pydefect 0.10.1 for the correction", "known_error": "Four deep acceptors' levels were 0.4 to 1.2 eV deeper than measured."}, "notes": ["Charges from +1 to −1 were calculated, in a supercell of 64 atoms whose images lie 11.4 Å apart. There, at one mean-value k-point, away from Γ, VASP relaxed six defect structures with PBEsol, and then, with r²SCAN, the best at each charge that the defect held. A relaxation stops, often at its first step in the second functional, once it is predicted to gain under 4 meV more in the first or 8 meV in the second, and that gain is counted. One that runs out of steps may have up to 50 meV left. The size correction (after Kumagai and Oba) uses a static permittivity of 14.1.", "Only the nearest neighbours are listed, so longer bonds may be left out.", "A shallow level's depth isn't the hybrid's own, since the model takes its mass and permittivity from the study in r²SCAN."], "caution": "Some of these results are doubtful; see the notes after them.", "structure": {"cell": {"a": 11.448}, "sites": [["In", "4a", 0, 0, 0], ["Ga", "4b", 0.5, 0.5, 0.5], ["Ga", "24g", 0.0001, 0.25, 0.25], ["As", "16e", 0.1298, 0.1298, 0.1298], ["As", "16e", 0.625, 0.625, 0.625]], "relaxed_in": "r²SCAN", "starting_structure": "an ordered model of a disordered alloy, made by putting other elements into a structure from the Materials Project or the Crystallography Open Database and relaxing it with the learned potential PET-OMat"}, "values": {"host_band_gap_eV": 1.19, "stable_charges": [0, -1], "transition_levels": [{"charges": "0/-1", "above_valence_band_eV": 0.03, "below_conduction_band_eV": 1.16, "kind": "shallow acceptor"}]}, "ground_state": {"method": "r²SCAN", "program": "our DFT code", "energy_above_hull_meV_per_atom": 14, "magnetic_order": "none"}, "notes_on_the_results": {"notes": ["VASP then ran DD-RSH-CAM on two of the defect's structures and on the perfect cell, with the atoms held. Those are the states that were stable in r²SCAN or might become so, and the hybrid hasn't tested any other charge. The valence-band top is the perfect cell's highest level, moved by r²SCAN's step from its k-point to the true top, and the gap of 1.2 eV is DD-RSH-CAM's by our DFT code. DD-RSH-CAM's share of exact exchange falls from 100% at short range to 8% at long range, which is the inverse of the crystal's electronic permittivity, and is half way between at 0.4 Å.", "As the Fermi level rises through the gap, the defect's charge goes from 0 to −1. (0/−1) is shallow: no deeper state of its hole was found, and a hydrogen-like model with a calculated band mass of 0.44 free-electron masses binds it by roughly 0.03 eV. No positive state was found to be stable in the gap.", "Counting from the valence-band top, the study from r²SCAN's energies, in HSE06's gap of 1.1 eV, has (0/−1) shallow, about 0.03 eV from the valence-band top by a hydrogen-like model.", "At a charge of −1, it has 4 As at 2.50 Å, where In had 4 As at 2.57 Å.", "In DD-RSH-CAM some of the charge is in a band at a charge of 0, so that state is left out.", "These further numbers aren't settled. A state at a charge of 0 isn't counted, since some of the charge is in a band. If it is counted, then by DD-RSH-CAM's own states, at 0 and −1, (0/−1) lies 0.12 eV above the valence-band top. The energy of so spread a hole depends on the cell. At its one k-point, the perfect crystal's highest filled level lies 0.19 eV below the valence-band top, and the hole gains up to 0.14 eV by exchange with itself.", "The remaining notes are on the crystal's structure and ground state.", "At its size, the gap in r²SCAN is typically 20 to 40% too narrow, by our tests, and can be under half the real one."]}, "run_times": {"this_property": ["Our DFT code, r²SCAN DFPT permittivity and Born charges with their ground state (16 atoms, 5×5×5 k-mesh, 5×5×5 k-mesh for the density and further k-points of its own for the field's response): 60 s on 16 vCPUs (AMD EPYC).", "Our DFT code, RPA@r²SCAN dielectric matrix at one q-point with its ground state (16 atoms, 1 k-point, 1,565 empty bands, 150 eV screening cutoff): 25 s on 16 vCPUs (AMD EPYC).", "Our DFT code, DD-RSH-CAM single point (16 atoms, 4×4×4 k-mesh): 1.9 min on 16 vCPUs (AMD EPYC).", "Our DFT code, r²SCAN single point (16 atoms, 3×3×3 k-mesh): 6 s on 4 vCPUs (AMD EPYC).", "Our DFT code, HSE06 single point (16 atoms, 4×4×4 k-mesh): 68 s on 16 vCPUs (AMD EPYC).", "Our DFT code, r²SCAN single point with band energies (16 atoms, 4×4×4 k-mesh, bands at 4 k-points): 10 s on 4 vCPUs (AMD EPYC).", "Our DFT code, r²SCAN DFPT Γ-point phonons, permittivity and Born charges with their ground state (16 atoms, 5×5×5 k-mesh, 5×5×5 k-mesh for the density and further k-points of its own for the field's response): 1.9 min on 16 vCPUs (AMD EPYC).", "pydefect, finite-size charge corrections, 6 runs: 2 to 3 s each on 4 vCPUs (AMD EPYC), summing to 15 s.", "Its runs, timed or not, include those on the perfect crystal, and the semilocal search for the defect's structures."]}}